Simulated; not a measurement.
{"material": "Mo(110) on YF₃(010) (β-YF₃ structure)", "family": "metal films on oxides and halides", "design": {"metal": "Mo(110)", "substrate": "YF3(010)"}, "interface": "Mo(110) on YF₃(010) (β-YF₃ structure)", "metal_structure": "bcc", "model": "A clean film on a clean face, at 0 K. It is strained to a common cell with at least six of its atoms to a layer, and never to a smaller one or a multiple of that, even where the two lattices match, so it usually meets the face at many different sites. The work of adhesion is the work to part them, or twice the metal's surface energy if that is less. The contact angle follows from it by the Young–Dupré equation.", "method": "r²SCAN+rVV10 with PAW at 450 eV, in the DFT code. The learned potential PET-MAD searched for the face's reconstruction and the film's placing, and DFT relaxed the lowest that it found, with the ceramic's lower half held and the film's outer layers rigid. There is no dipole correction. Each material's crystal and surface energy, and an insulator's band edges, were calculated once beforehand, and aren't among this design's timed runs.", "check_against_measurements": {"summary": "The work of adhesion was compared with published wetting, mostly read at second hand (Harding 1970, Ogino 1973, Li 1992, Gladkikh 2015, and others). Nearly all is of liquid drops, whose works were divided by 0.78, the median ratio of the liquids' measured tensions to the calculated surface energies. On 46 pairs, changes were 0.73 J/m² off, against 0.84 for predicting none, but changes of substrate alone were no better than predicting none, and Fe, Co and Ni on silica came out about 1 J/m² too low. So the least change is supported only for a change of metal. A single contact angle, fitted to all pairs, does better, at 0.60. Pairs that reacted in the laboratory were left out, though some are allowed here, such as Ti on MgO. The angle was not scored, and the height and the barrier are unchecked. Three pairs that were found later, on Y₂O₃ and BaTiO₃, were missed by 0.4 to 0.6 J/m², and leave those figures nearly as they are. Only 16 of the listed crystals were compared, so the rest are unchecked, as are films of Sb, Bi and compounds.", "properties": {"work of adhesion": {"bar": "missed, with an error in a change of 0.73 J/m² where at most 0.45 was allowed, and 73% of signs right where 80% were needed", "least_change_taken_as_resolved": "0.8 J/m²"}}, "failed": {"a work of adhesion's change between two substrates": "an error in a change of 0.68 J/m², against a bar of 0.45 and 0.60 for predicting no change"}}, "work_of_adhesion_J_per_m2": 0.65, "work_to_part_J_per_m2": 0.65, "work_to_part_before_sides_relax_J_per_m2": 0.81, "work_to_part_by_PET_MAD_J_per_m2": 0.26, "given_back_as_sides_relax_J_per_m2": {"film": 0.07, "ceramic": 0.09}, "contact_angle_degrees": 144, "metal_surface_energy_J_per_m2": 3.37, "ceramic_surface_energy_mean_of_both_faces_J_per_m2": 0.81, "first_layer_above_highest_ceramic_atom_angstrom": 2.24, "first_layer_to_nearest_ceramic_atom": {"Mo–F": {"least_angstrom": 2.24, "mean_angstrom": 2.73, "film_atoms": 12, "film_atoms_near_the_least": 6, "near_means_within_angstrom": 0.35}, "Mo–Y": {"least_angstrom": 3.58, "mean_angstrom": 3.84, "film_atoms": 12, "film_atoms_near_the_least": 8, "near_means_within_angstrom": 0.35}}, "in_the_top_angstrom_of_a_cell_of_the_bare_face": "2 F", "area_angstrom2": 83.0, "film_principal_strains": [0.0123, -0.0222], "angle_as_laid_between_film_shortest_in_plane_bond_and_face_shortest_repeat_degrees": 36.2, "k_mesh": [3, 3, 1], "electron_barrier_with_HSE06_edges_eV": 3.46, "ceramic_HSE06_gap_on_its_mesh_eV": 10.32, "barrier_range_over_the_middle_atoms_eV": 0.11, "barrier_definition": "The bulk's HSE06 conduction edge, lined up on the electrostatic potential at the slab's middle atoms, less the slab's r²SCAN+rVV10 Fermi level. The range is the span of those atoms' line-ups. That span is between single sites of a thin, relaxed slab, and isn't the mean's error. In 173 test designs the innermost atoms alone moved the mean by at most about 0.25 eV.", "bulk_HSE06_and_r2SCAN_edges_seconds_on_16_CPUs": 31, "crystals": ["YF₃ is indexed in Pnma, with a = 6.364 Å, b = 6.838 Å, c = 4.347 Å, as DFT relaxed it. It started from the Crystallography Open Database's entry 4124705, which PET-MAD relaxed first."], "structure_relaxed_by_PET_MAD": {"cell_angstrom": [[4.347, 6.364, 0.0], [-8.694, 6.364, 0.0], [0.0, 0.0, 32.719]], "elements": ["F", "F", "F", "F", "F", "F", "Y", "Y", "Y", "Y", "Y", "Y", "F", "F", "F", "F", "F", "F", "F", "F", "F", "F", "F", "F", "F", "F", "F", "F", "F", "F", "Y", "Y", "Y", "Y", "Y", "Y", "F", "F", "F", "F", "F", "F", "F", "F", "F", "F", "F", "F", "F", "F", "F", "F", "F", "F", "Y", "Y", "Y", "Y", "Y", "Y", "F", "F", "F", "F", "F", "F", "F", "F", "F", "F", "F", "F", "F", "F", "F", "F", "F", "F", "Y", "Y", "Y", "Y", "Y", "Y", "F", "F", "F", "F", "F", "F", "F", "F", "F", "F", "F", "F", "Mo", "Mo", "Mo", "Mo", "Mo", "Mo", "Mo", "Mo", "Mo", "Mo", "Mo", "Mo", "Mo", "Mo", "Mo", "Mo", "Mo", "Mo", "Mo", "Mo", "Mo", "Mo", "Mo", "Mo", "Mo", "Mo", "Mo", "Mo", "Mo", "Mo", "Mo", "Mo", "Mo", "Mo", "Mo", "Mo", "Mo", "Mo", "Mo", "Mo", "Mo", "Mo", "Mo", "Mo", "Mo", "Mo", "Mo", "Mo"], "positions_angstrom": [[-0.607, 7.376, 5.5], [-4.954, 7.376, 5.5], [-0.607, 1.011, 5.5], [-1.57, 10.558, 5.5], [2.777, 4.194, 5.5], [-1.57, 4.194, 5.5], [-4.697, 5.563, 6.757], [-4.697, 11.927, 6.757], [-0.35, 5.563, 6.757], [-1.827, 8.745, 6.757], [-6.174, 8.745, 6.757], [-1.827, 2.38, 6.757], [-3.895, 9.683, 6.714], [0.452, 3.318, 6.714], [-3.895, 3.318, 6.714], [-2.629, 6.5, 6.714], [-6.976, 6.5, 6.714], [1.718, 6.5, 6.714], [-1.617, 10.6, 8.074], [2.73, 4.236, 8.074], [-1.617, 4.236, 8.074], [-0.559, 7.418, 8.074], [-4.906, 7.418, 8.074], [-0.559, 1.054, 8.074], [-2.703, 8.503, 8.891], [-7.05, 8.503, 8.891], [-2.703, 2.139, 8.891], [-3.82, 11.685, 8.892], [0.527, 5.321, 8.892], [-3.82, 5.321, 8.892], [-4.066, 7.196, 10.19], [0.281, 0.831, 10.19], [0.281, 7.196, 10.19], [-2.457, 10.378, 10.19], [1.89, 4.013, 10.19], [-2.456, 4.013, 10.19], [-0.378, 9.407, 10.198], [-4.725, 9.407, 10.198], [-0.378, 3.042, 10.198], [-6.144, 6.225, 10.198], [2.55, 6.225, 10.198], [-1.797, 6.225, 10.198], [-3.833, 11.672, 11.468], [0.514, 5.308, 11.468], [-3.833, 5.308, 11.468], [-2.687, 8.49, 11.468], [-7.034, 8.49, 11.468], [-2.687, 2.126, 11.468], [-0.503, 7.409, 12.391], [-4.846, 7.401, 12.384], [-0.498, 1.046, 12.39], [-1.671, 10.586, 12.395], [2.683, 4.226, 12.381], [-1.67, 4.224, 12.395], [-4.605, 5.496, 13.624], [-4.6, 11.868, 13.615], [-0.257, 5.503, 13.618], [-1.918, 8.678, 13.625], [-6.254, 8.682, 13.601], [-1.915, 2.321, 13.62], [-3.974, 9.654, 13.669], [0.374, 3.297, 13.666], [-3.973, 3.296, 13.668], [-2.54, 6.466, 13.672], [-6.881, 6.47, 13.671], [1.81, 6.476, 13.665], [-1.642, 10.548, 14.975], [2.701, 4.205, 14.942], [-1.641, 4.204, 14.982], [-0.524, 7.385, 14.965], [-4.855, 7.391, 14.95], [-0.516, 1.03, 14.961], [-2.689, 8.45, 15.846], [-7.032, 8.477, 15.794], [-2.719, 2.116, 15.812], [-3.818, 11.645, 15.814], [0.549, 5.293, 15.808], [-3.818, 5.286, 15.849], [-4.11, 7.182, 17.082], [0.312, 0.812, 17.053], [0.271, 7.158, 17.084], [-2.461, 10.339, 17.091], [1.915, 3.99, 17.039], [-2.46, 3.989, 17.086], [-0.389, 9.418, 17.215], [-4.702, 9.45, 17.136], [-0.366, 3.034, 17.172], [-6.124, 6.19, 17.077], [2.621, 6.185, 17.14], [-1.752, 6.18, 17.162], [-3.737, 11.734, 18.371], [0.595, 5.273, 18.327], [-3.796, 5.397, 18.428], [-2.744, 8.418, 18.388], [-6.947, 8.439, 18.309], [-2.674, 2.074, 18.287], [-4.475, 15.754, 20.656], [-5.152, 13.12, 20.651], [-1.456, 16.809, 20.705], [-6.567, 17.332, 20.666], [-7.314, 14.707, 20.469], [-3.735, 18.474, 20.491], [-8.804, 18.974, 20.563], [-9.501, 16.305, 20.653], [-5.827, 19.995, 20.613], [-2.184, 14.15, 20.478], [-11.671, 17.869, 20.514], [-8.009, 21.637, 20.494], [-2.97, 16.296, 22.726], [-3.671, 13.622, 22.714], [-4.405, 10.972, 22.74], [-5.136, 17.895, 22.739], [-5.862, 15.228, 22.745], [-6.602, 12.612, 22.724], [-7.328, 19.498, 22.726], [-8.033, 16.81, 22.739], [-8.764, 14.16, 22.729], [-9.488, 21.045, 22.736], [-10.207, 18.432, 22.734], [-10.943, 15.778, 22.719], [-4.417, 15.762, 24.996], [-5.141, 13.11, 24.996], [-1.519, 16.823, 24.996], [-6.59, 17.354, 24.996], [-7.315, 14.702, 24.996], [-3.692, 18.414, 24.996], [-8.764, 18.944, 24.996], [-9.488, 16.293, 24.996], [-5.866, 20.005, 24.996], [-2.243, 14.171, 24.996], [-11.662, 17.884, 24.996], [-8.039, 21.596, 24.996], [-2.968, 16.293, 27.219], [-3.692, 13.641, 27.219], [-4.417, 10.989, 27.219], [-5.141, 17.884, 27.219], [-5.866, 15.232, 27.219], [-6.59, 12.58, 27.219], [-7.315, 19.475, 27.219], [-8.039, 16.823, 27.219], [-8.764, 14.171, 27.219], [-9.488, 21.066, 27.219], [-10.212, 18.414, 27.219], [-10.937, 15.762, 27.219]]}, "structure_relaxed_by_DFT": {"cell_angstrom": [[4.347, 6.364, 0.0], [-8.694, 6.364, 0.0], [0.0, 0.0, 32.719]], "elements": ["F", "F", "F", "F", "F", "F", "Y", "Y", "Y", "Y", "Y", "Y", "F", "F", "F", "F", "F", "F", "F", "F", "F", "F", "F", "F", "F", "F", "F", "F", "F", "F", "Y", "Y", "Y", "Y", "Y", "Y", "F", "F", "F", "F", "F", "F", "F", "F", "F", "F", "F", "F", "F", "F", "F", "F", "F", "F", "Y", "Y", "Y", "Y", "Y", "Y", "F", "F", "F", "F", "F", "F", "F", "F", "F", "F", "F", "F", "F", "F", "F", "F", "F", "F", "Y", "Y", "Y", "Y", "Y", "Y", "F", "F", "F", "F", "F", "F", "F", "F", "F", "F", "F", "F", "Mo", "Mo", "Mo", "Mo", "Mo", "Mo", "Mo", "Mo", "Mo", "Mo", "Mo", "Mo", "Mo", "Mo", "Mo", "Mo", "Mo", "Mo", "Mo", "Mo", "Mo", "Mo", "Mo", "Mo", "Mo", "Mo", "Mo", "Mo", "Mo", "Mo", "Mo", "Mo", "Mo", "Mo", "Mo", "Mo", "Mo", "Mo", "Mo", "Mo", "Mo", "Mo", "Mo", "Mo", "Mo", "Mo", "Mo", "Mo"], "positions_angstrom": [[-0.607, 7.376, 5.5], [-4.954, 7.376, 5.5], [-0.607, 1.011, 5.5], [-1.57, 10.558, 5.5], [2.777, 4.194, 5.5], [-1.57, 4.194, 5.5], [-4.697, 5.563, 6.757], [-4.697, 11.927, 6.757], [-0.35, 5.563, 6.757], [-1.827, 8.745, 6.757], [-6.174, 8.745, 6.757], [-1.827, 2.38, 6.757], [-3.895, 9.683, 6.714], [0.452, 3.318, 6.714], [-3.895, 3.318, 6.714], [-2.629, 6.5, 6.714], [-6.976, 6.5, 6.714], [1.718, 6.5, 6.714], [-1.617, 10.6, 8.074], [2.73, 4.236, 8.074], [-1.617, 4.236, 8.074], [-0.559, 7.418, 8.074], [-4.906, 7.418, 8.074], [-0.559, 1.054, 8.074], [-2.703, 8.503, 8.891], [-7.05, 8.503, 8.891], [-2.703, 2.139, 8.891], [-3.82, 11.685, 8.892], [0.527, 5.321, 8.892], [-3.82, 5.321, 8.892], [-4.066, 7.196, 10.19], [0.281, 0.831, 10.19], [0.281, 7.196, 10.19], [-2.457, 10.378, 10.19], [1.89, 4.013, 10.19], [-2.456, 4.013, 10.19], [-0.378, 9.407, 10.198], [-4.725, 9.407, 10.198], [-0.378, 3.042, 10.198], [-6.144, 6.225, 10.198], [2.55, 6.225, 10.198], [-1.797, 6.225, 10.198], [-3.833, 11.672, 11.468], [0.514, 5.308, 11.468], [-3.833, 5.308, 11.468], [-2.687, 8.49, 11.468], [-7.034, 8.49, 11.468], [-2.687, 2.126, 11.468], [-0.514, 7.418, 12.336], [-4.856, 7.418, 12.333], [-0.51, 1.061, 12.341], [-1.663, 10.604, 12.339], [2.684, 4.246, 12.332], [-1.67, 4.245, 12.35], [-4.619, 5.527, 13.613], [-4.626, 11.902, 13.61], [-0.269, 5.527, 13.613], [-1.906, 8.71, 13.599], [-6.246, 8.726, 13.598], [-1.898, 2.363, 13.618], [-3.97, 9.689, 13.609], [0.372, 3.324, 13.595], [-3.966, 3.324, 13.604], [-2.546, 6.496, 13.616], [-6.892, 6.505, 13.62], [1.798, 6.516, 13.613], [-1.636, 10.572, 14.901], [2.69, 4.244, 14.892], [-1.617, 4.23, 14.95], [-0.518, 7.424, 14.886], [-4.854, 7.437, 14.87], [-0.521, 1.067, 14.904], [-2.679, 8.471, 15.762], [-7.056, 8.525, 15.724], [-2.711, 2.163, 15.755], [-3.814, 11.669, 15.732], [0.557, 5.321, 15.745], [-3.796, 5.309, 15.759], [-4.138, 7.219, 17.002], [0.325, 0.822, 17.006], [0.255, 7.201, 16.995], [-2.456, 10.361, 17.031], [1.911, 4.014, 17.074], [-2.46, 4.021, 17.114], [-0.392, 9.438, 17.122], [-4.715, 9.485, 16.994], [-0.338, 3.054, 17.163], [-6.117, 6.184, 16.905], [2.652, 6.188, 17.053], [-1.782, 6.235, 17.086], [-3.671, 11.738, 18.302], [0.547, 5.401, 18.23], [-3.893, 5.448, 18.304], [-2.836, 8.484, 18.308], [-6.822, 8.323, 18.185], [-2.677, 2.022, 18.215], [-4.424, 15.721, 20.581], [-5.152, 13.096, 20.612], [-1.481, 16.797, 20.647], [-6.565, 17.336, 20.641], [-7.285, 14.746, 20.438], [-3.674, 18.36, 20.47], [-8.743, 18.935, 20.527], [-9.464, 16.28, 20.615], [-5.833, 19.954, 20.591], [-2.216, 14.168, 20.454], [-11.663, 17.849, 20.505], [-8.002, 21.585, 20.483], [-2.956, 16.267, 22.7], [-3.668, 13.615, 22.691], [-4.381, 10.956, 22.71], [-5.116, 17.876, 22.708], [-5.856, 15.206, 22.701], [-6.584, 12.573, 22.693], [-7.307, 19.473, 22.707], [-8.023, 16.79, 22.719], [-8.739, 14.135, 22.687], [-9.467, 21.026, 22.692], [-10.199, 18.416, 22.687], [-10.93, 15.757, 22.688], [-4.399, 15.743, 24.937], [-5.124, 13.091, 24.937], [-1.502, 16.803, 24.937], [-6.573, 17.334, 24.937], [-7.297, 14.682, 24.937], [-3.675, 18.394, 24.937], [-8.746, 18.925, 24.937], [-9.471, 16.273, 24.937], [-5.848, 19.986, 24.937], [-2.226, 14.152, 24.937], [-11.644, 17.864, 24.937], [-8.022, 21.577, 24.937], [-2.95, 16.273, 27.16], [-3.675, 13.621, 27.16], [-4.399, 10.969, 27.16], [-5.124, 17.864, 27.16], [-5.848, 15.212, 27.16], [-6.573, 12.56, 27.16], [-7.297, 19.455, 27.16], [-8.022, 16.803, 27.16], [-8.746, 14.152, 27.16], [-9.471, 21.046, 27.16], [-10.195, 18.394, 27.16], [-10.92, 15.743, 27.16]]}, "run_times": ["search of a film's placings with PET-MAD (144 atoms): 178 s on 16 vCPUs (AMD EPYC).", "r²SCAN+rVV10 relaxation of a slab, 5 runs (48 to 144 atoms): 35 to 530 s each on 16 vCPUs (AMD EPYC, Intel Xeon).", "r²SCAN+rVV10 levels of a slab (144 atoms): 89 s on 16 vCPUs (AMD EPYC)."]}